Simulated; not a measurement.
{"material": "Fm-3m ZrN(100) on Cmcm BaPd(010)", "family": "joints between two conductors", "design": {"substrate": "BaPd", "film": "ZrN", "fit": 1}, "method": "One abrupt interface between two stoichiometric slabs in vacuum, at 0 K, with the film strained to the substrate. Indices are on the axes of each space group's standard setting. Each crystal was relaxed beforehand in r²SCAN+rVV10 in VASP. The learned potential PET-MAD ranked its faces and endings, and with D3 chose the arrangement, and but for magnetic metals and some other magnets set the film's thinning and inner displacements and each slab's far face, which DFT holds as they are. r²SCAN+rVV10 in our DFT code (PAW, 480 eV, dipole correction) relaxed up to 6 Å on each side of the interface, and the same atoms of each slab alone, for up to three pairs of endings. The values are those of the pair with the highest work of separation less the cost of its two cuts, which is the potential's less what the bare slabs gain in DFT.", "check_against_measurements": {"summary": "The works were compared with published values for 30 pairs. The 6 pairs of solid elements, whose values rest on estimated surface energies, were 0.27 J/m² off (root mean square), but the 24 of a metal on a carbide, nitride or boride, mostly measured as liquid drops and then raised by 28% (the median by which the solid metals' calculated surface energies exceed their liquids' measured surface tensions), were 1.3 J/m² too high on average, and their differences hardly beat predicting none (1.15 against 1.26 J/m²). The work functions of 41 faces, nearly all of elements, were 0.31 eV off, and 0.11 eV too low on average. Works between other compounds, and the distance, are unchecked. About a fifth of the library was added after this comparison: most of its magnets, ordered alloys and semimetals, every crystal of over 24 atoms, and those with Pr, Nd or a noble gas.", "properties": {"work of separation": {"bar": "missed, with an error in a change of 1.18 J/m², against a bar of 0.45 and 1.44 for predicting no change", "least_change_taken_as_resolved": "1.45 J/m²"}, "contact potential": {"bar": "missed, with an error in a change of 0.41 eV, against a bar of 0.30 and 0.82 for predicting no change", "least_change_taken_as_resolved": "0.45 eV"}}}, "warnings": ["Nothing tests how far the two crystals would react in time, or whether this interface could be grown. Other faces, endings or oxygen contents can give very different values."], "substrate": {"formula": "BaPd", "space_group": "Cmcm", "lattice_lengths_A": [4.395, 11.812, 4.611], "face": "(010)", "cells_in_the_ending": 1, "outer_planes_before_relaxing": "Ba, Pd at 0.8 Å, Pd at 2.5 Å", "on_the_relaxed_bare_face": "each element's outermost atom lies at a depth of 0.0 Å for Ba and 1.0 Å for Pd", "bare_work_function_eV": 2.18}, "film": {"formula": "ZrN", "space_group": "Fm-3m", "lattice_lengths_A": [4.58, 4.58, 4.58], "face": "(100)", "cells_in_the_ending": 1, "outer_planes_before_relaxing": "ZrN, ZrN at 2.3 Å", "on_the_relaxed_bare_face": "each element's outermost atom lies at a depth of 0.0 Å for N and 0.2 Å for Zr", "note": "The lattice lengths are the unstrained crystal's, and the bare levels the strained film's.", "bare_work_function_eV": 2.05}, "fit": "2 cells of ZrN(100) on 1 of BaPd(010), with [010] along [100], in 20.3 Å² and 32 atoms; the film is strained by +0.7% and −4.0% in the plane and +0.8% along its normal", "values": {"work_of_separation_J_per_m2": 0.68, "shortest_distance_across_A": 3.01, "contact_potential_eV": -0.13}, "standard_errors": {}, "definitions": {"work_of_separation_J_per_m2": "The energy to part the interface into two relaxed slabs, with the film still strained.", "shortest_distance_across_A": "The shortest distance between an atom of the substrate and one of the film.", "contact_potential_eV": "The film's work function less the substrate's, on the bare faces that join."}, "search": ["the learned potential PET-MAD, with D3's dispersion, relaxed 32 placings, and has a work of separation of 0.75 J/m² for this one", "BaPd ends, before relaxing and in one cell of its face, in Ba, Pd at 0.8 Å, Pd at 2.5 Å", "ZrN ends, before relaxing and in one cell of its face, in ZrN, ZrN at 2.3 Å"], "other_endings": [], "bonding": "shortest distance across 3.01 Å (N–Ba, the film's atom first); contacts within 1.17 times their covalent radii and 0.7 Å of both atoms' shortest: N–Ba 4.9 per nm² at 3.01 Å, Zr–Pd 4.9 per nm² at 3.33 Å, Zr–Ba 4.9 per nm² at 3.46 Å", "structure": {"cell_A": [[4.395, 0.0, 0.0], [0.0, 4.611, 0.0], [0.0, 0.0, 38.4]], "symbols": "Ba Pd Pd Ba Ba Pd Pd Ba Zr N Zr N Zr N Zr N Zr N Zr N Zr N Zr N Zr N Zr N Zr N Zr N", "substrate_atoms": 8, "positions_from_the_learned_potential_A": [[2.2, 1.16, 7.32], [4.39, 3.47, 8.3], [0.0, 1.16, 9.8], [2.19, 3.46, 10.64], [4.38, 1.15, 13.2], [2.19, 3.46, 14.0], [2.08, 1.15, 15.63], [0.04, 3.44, 16.38], [0.68, 3.44, 30.86], [2.88, 3.44, 31.08], [0.68, 1.13, 28.66], [0.68, 3.43, 28.69], [0.68, 3.44, 26.37], [2.88, 3.44, 26.37], [0.68, 1.13, 24.06], [0.68, 3.44, 24.06], [0.68, 3.44, 21.76], [0.68, 1.13, 21.73], [0.7, 1.13, 19.53], [0.67, 3.44, 19.33], [2.88, 1.13, 30.86], [0.68, 1.13, 31.08], [2.88, 3.44, 28.66], [2.88, 1.13, 28.69], [2.88, 1.13, 26.37], [0.68, 1.13, 26.37], [2.88, 3.44, 24.06], [2.88, 1.13, 24.06], [2.88, 1.13, 21.78], [2.88, 3.44, 21.74], [2.86, 3.44, 19.57], [2.89, 1.13, 19.43]], "relaxed_positions_A": [[2.2, 1.16, 7.32], [4.39, 3.47, 8.3], [0.0, 1.16, 9.8], [2.19, 3.46, 10.64], [4.4, 1.15, 13.29], [2.19, 3.46, 14.05], [2.05, 1.14, 16.24], [0.04, 3.45, 16.32], [0.66, 3.44, 30.76], [2.86, 3.44, 30.98], [0.66, 1.14, 28.56], [0.66, 3.44, 28.59], [0.66, 3.44, 26.27], [2.86, 3.44, 26.27], [0.66, 1.14, 23.96], [0.66, 3.44, 23.96], [0.65, 3.44, 21.63], [0.66, 1.14, 21.56], [0.68, 1.14, 19.27], [0.63, 3.44, 19.27], [2.86, 1.14, 30.76], [0.66, 1.14, 30.98], [2.85, 3.44, 28.56], [2.86, 1.14, 28.59], [2.86, 1.14, 26.27], [0.66, 1.14, 26.27], [2.86, 3.44, 23.96], [2.86, 1.14, 23.96], [2.86, 1.14, 21.68], [2.85, 3.44, 21.59], [2.82, 3.44, 19.38], [2.88, 1.14, 19.46]], "largest_force_eV_per_A": 0.051}, "run_times": ["structure search with the learned potential PET-MAD and D3 (32 atoms): 70 s on 16 vCPUs (AMD EPYC).", "r²SCAN+rVV10 relaxation of a slab in our DFT code, 2 runs (24 to 32 atoms): 41 to 164 s each on 16 vCPUs (AMD EPYC).", "r²SCAN+rVV10 single point of a slab in our DFT code, 2 runs (24 to 32 atoms): 25 to 70 s each on 16 vCPUs (AMD EPYC).", "r²SCAN+rVV10 relaxation of a slab in our DFT code (8 atoms): 29 s on 16 vCPUs (AMD EPYC).", "r²SCAN+rVV10 single point of a slab in our DFT code (8 atoms): 27 s on 16 vCPUs (AMD EPYC)."]}